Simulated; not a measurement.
{"formula": "Ba3V4O13", "space_group": "C2/c", "property": "relaxed structure and ground state", "method": {"name": "B3LYP", "program": "dft", "in_general": "The crystal is relaxed with density functional theory in a plane-wave PAW code, using B3LYP, a hybrid functional that was fitted to molecules, with a fifth of exact exchange, with spin. DFT starts from a learned potential's guess (PET-MAD or PET-OMat) where that lies near the starting structure, and from the starting structure too where the guess goes far. A few collinear magnetic orders are tried wherever a moment survives, and the relaxation keeps the starting symmetry unless such an order lowers it. All this is at 0 K, for perfectly ordered crystals, without zero-point energy, spin–orbit coupling, a Hubbard U or long-range dispersion forces. Here r²SCAN relaxes each crystal first and searches its magnetic orders. B3LYP then relaxes it again on a coarser k-mesh, and its energy is corrected to the usual mesh by the change that r²SCAN shows between the two. In HSE06, where we tested it, that leaves an error of about 2 meV per atom in an insulator, and up to 20 in a metal. Where both functionals give a crystal no moments and a gap of over 0.15 eV, and r²SCAN shows that the coarser mesh displaces its structure, that is corrected in the same way."}, "values": {"volume_Å3_per_atom": 17.76, "density_g_per_cm3": 3.85, "band_gap_eV": 4.86, "least_direct_gap_eV": 4.91, "magnetic_order": "none"}, "structure": {"cell": {"a": 15.943, "b": 9.106, "c": 10.415, "beta": 109.97}, "sites": [["Ba", "4e", 0, 0.102, 0.25], ["Ba", "8f", 0.2006, 0.1819, 0.6868], ["V", "8f", 0.0877, 0.1943, -0.0089], ["V", "8f", 0.1094, 0.475, 0.3575], ["O", "4e", 0, 0.4163, 0.25], ["O", "8f", 0.0205, 0.1597, 0.5406], ["O", "8f", 0.1039, 0.39, -0.0264], ["O", "8f", 0.1239, 0.0992, 0.8813], ["O", "8f", 0.1434, 0.1456, 0.1539], ["O", "8f", 0.1623, 0.3264, 0.4352], ["O", "8f", 0.1656, 0.4617, 0.7633]], "relaxed_in": "B3LYP", "starting_structure": "a measured one from the Crystallography Open Database", "before_relaxation": {"space_group": "C2/c", "cell": {"a": 16.1, "b": 8.947, "c": 10.173, "beta": 114.39}, "sites": [["Ba", "4e", 0, 0.1186, 0.25], ["Ba", "8f", 0.2056, 0.1639, 0.6982], ["V", "8f", 0.092, 0.1864, 0.0027], ["V", "8f", 0.1147, 0.4885, 0.3688], ["O", "4e", 0, 0.437, 0.25], ["O", "8f", 0.0202, 0.1669, 0.5463], ["O", "8f", 0.1273, 0.3801, 0.0062], ["O", "8f", 0.1277, 0.0811, 0.9004], ["O", "8f", 0.1455, 0.1336, 0.1771], ["O", "8f", 0.1645, 0.3283, 0.4408], ["O", "8f", 0.1674, 0.4442, 0.7731]]}}, "measured": ["Measured at an unlisted temperature: a = 16.100 Å, b = 8.947 Å, c = 10.173 Å and β = 114.39° (Gatehouse et al., Journal of Solid State Chemistry 71, 390, 1987; COD 1529972). The relaxed volume is 6.5% larger. In the measured cell, the relaxed fractional coordinates put the farthest atom 0.40 Å from its measured place."], "notes_on_the_results": {"notes": ["Relaxed Ba₃V₄O₁₃: space group C2/c, 40 atoms in the primitive cell, 17.76 Å³ per atom, 3.85 g/cm³", "Neighbours: Ba1 has 11 O at 2.70 to 3.34 Å. Ba2 has 8 O at 2.76 to 3.10 Å. V1 and V2 have 4 O at 1.64 to 1.82 Å [VO₄ tetrahedron]. O1 has 2 V at 1.80 Å (145° apart) and 1 Ba at 2.86 Å. O2 and O5 have 1 V at 1.67 to 1.68 Å and 3 Ba at 2.76 to 3.32 Å. O3 has 2 V at 1.75 and 1.82 Å (143° apart). O4 and O7 have 1 V at 1.64 to 1.69 Å and 2 Ba at 2.70 to 2.84 Å. O6 has 1 V at 1.65 Å and 3 Ba (1 at 2.81, 1 at 2.88 and 1 at 3.34 Å). The shortest V–V distance is 3.38 Å and Ba–V 3.52 Å.", "DFT ends in this structure both from the starting structure and from a learned potential's guess. Those two relaxations were in r²SCAN, from whose result B3LYP went on.", "Formation energy: −3.030 eV per atom, from bcc Ba (space group Im-3m), bcc V (space group Im-3m) and O₂ molecules.", "Magnetism: no moments.", "r²SCAN had relaxed the crystal to 16.88 Å³ per atom.", "Band gap (B3LYP): 4.86 eV, indirect, from the zone-boundary point k = (0, 0, 0.5) to the zone-boundary point k = (1, 0, 0). The least direct gap is 4.91 eV, at a point near k = (0.78, 0.06, −0.39). On this structure r²SCAN's gap is 3.39 eV, and its least direct gap is 3.44 eV. Here k is in the reciprocal axes of the conventional cell."]}, "run_times": {"this_calculation": ["The learned potential PET-OMat, first guess at the structure, which DFT may not use (40 atoms): 14 s on 4 vCPUs (AMD EPYC).", "r²SCAN single point, 4 runs (40 atoms): from 11 s (6 k-points) to 38 s (60 k-points) on 4 vCPUs, summing to 2.0 min.", "r²SCAN single point (40 atoms, 48 k-points): 10 s on 16 vCPUs (AMD EPYC).", "r²SCAN relaxation (40 atoms, 18 k-points, 9 steps): 4 s on one H100 GPU.", "r²SCAN relaxation (40 atoms, 12 k-points, 7 steps): 30 s on 4 vCPUs (AMD EPYC 9R45).", "B3LYP relaxation (40 atoms, 6 k-points, 8 steps): 2.8 min on 16 vCPUs (Intel Xeon).", "r²SCAN single point with band energies, 2 runs (40 atoms, 18 k-points): 20 s (bands at 45 k-points) and 23 s (bands at 29 k-points) on 16 vCPUs (AMD EPYC).", "B3LYP single point with band energies (40 atoms, 8 k-points, bands at 2 k-points): 28 s on 32 vCPUs (AMD EPYC).", "Together these used 84 vCPU-minutes and 4 s of an H100."]}}